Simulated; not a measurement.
{"formula": "CoRhIr6", "space_group": "P4/mmm", "property": "electric field gradients and quadrupole couplings", "method": {"name": "r²SCAN", "program": "dft", "known_error": "In our tests on 74 crystals, none a known magnet or with a U, 83 quadrupole couplings lay typically 10% from the measured ones, but small ones can be far off, and in four salts with nearly degenerate d orbitals Fe's Mössbauer splittings were mostly 1.6 to 3 times too large."}, "notes": ["Spin–orbit coupling is left out, which can move the gradients at and beside Ir. In our tests it moved some heavy elements' by next to nothing, and Bi's in Bi₂Se₃ by over half.", "The gradients are those of the magnetic state, whose order, uneven filling of the orbitals or slight distortion can give a site a gradient or an asymmetry that the structure's symmetry forbids. An NQR line leaves out the hyperfine field of that order, which would split it.", "The remaining notes are on the crystal's structure and ground state.", "r²SCAN puts the magnetic metals Cr, Fe and Co too low in energy beside many of their compounds, so one that has been made can seem unstable, most of all where that element is among its competing phases.", "r²SCAN can give a metal moments that are too large, or that the real one lacks, and can choose the wrong order."], "caution": "Some of these results are doubtful; see the notes after them.", "values": {"sites": null}, "structure": {"cell": {"a": 3.812, "c": 7.602}, "sites": [["Co", "1a", 0, 0, 0], ["Rh", "1b", 0, 0, 0.5], ["Ir", "1c", 0.5, 0.5, 0], ["Ir", "1d", 0.5, 0.5, 0.5], ["Ir", "4i", 0, 0.5, 0.2476]], "relaxed_in": "r²SCAN", "starting_structure": "a calculated one from the Alexandria database"}, "ground_state": {"method": "r²SCAN", "program": "dft", "energy_above_hull_meV_per_atom": 27, "magnetic_order": "antiferromagnetic"}, "notes_on_the_results": {"notes": ["The gradients are for atoms at rest. Vzz is the tensor's principal value of largest size, in 10²¹ V/m², and η its asymmetry. C_Q is the size of eQVzz/h, for ¹⁹¹Ir, which has spin 3/2 and Q = +816 mb (Stone, IAEA, INDC(NDS)-0833, 2021). A site's number counts its element's sites in the structure's order. None is given as a value, since a gradient at Ir didn't settle.", "At Ir1, Vzz = −9.04 along c and η = 0.01, so ¹⁹¹Ir has C_Q = 178 MHz and its NQR line at 89.2 MHz.", "The gradient at Ir2 didn't settle, since its Vzz of about −1.38 changes by 0.48 on a coarser mesh of k-points.", "At Ir3, Vzz = −6.17 to −5.61 at right angles to c and η = 0.09 to 0.15, so ¹⁹¹Ir has C_Q = 111 to 122 MHz and its NQR line at 55.4 to 61.1 MHz. A coarser mesh of k-points changes it by 8%.", "By Löwdin's projections, Ir1's d orbitals hold 7.91 electrons, and dxy + dx²−y² − (dxz + dyz)/2 − dz² is +0.07, with z along the axis of Vzz; Ir3's d orbitals hold 7.88 electrons, and dxy + dx²−y² − (dxz + dyz)/2 − dz² is +0.04, with z along the axis of Vzz. These counts move charge from anions to cations, so they compare only between sites with like neighbours, and to about 0.03 electron. A positive imbalance makes Vzz more positive, but uneven p orbitals, which aren't counted, often outweigh it.", "Vzz at other sites: Co +1.90, Rh +0.87.", "At another element's site that isn't called unsure, a coarser mesh of k-points may change the gradient by up to a quarter, or by 0.04 × 10²¹ V/m² where it is small."]}, "run_times": {"this_property": ["r²SCAN single point with electric field gradients, 2 runs (16 atoms, spin-polarised, 800 eV cutoff): 2.7 min (400 k-points) and 5.6 min (882 k-points) on 16 vCPUs (AMD EPYC).", "r²SCAN single point (16 atoms, 400 k-points, spin-polarised): 46 s on 16 vCPUs (AMD EPYC).", "Together these used 2.4 vCPU-hours."]}}